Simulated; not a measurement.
{"formula": "Bi5O7(NO3)", "space_group": "P2_1/c", "property": "band gap", "method": {"name": "HSE06, without phonons or spin–orbit coupling, but for the values that name the coupling", "program": "dft", "known_error": "In our tests on 56 compounds of Tl, Pb or Bi, HSE06 without spin–orbit coupling missed the measured gap by 0.5 eV on average, and was usually too wide."}, "notes": ["HSE06's band edges were sought on its k-mesh, at points where the ground state's bands lie at or near their edges, and where its own levels pointed to a narrower gap. So a place that symmetry doesn't fix is usually taken from those bands, and is only rough.", "The change that spin–orbit coupling makes to the gap is from HSE06 made self-consistent with it.", "In our tests on 16 gaps under 4 eV, HSE06 with the coupling was 0.2 eV narrower than measured on average, and it can be 1 eV narrower in an ionic crystal.", "Coordinates of k are in the reciprocal axes of the conventional cell."], "structure": {"cell": {"a": 8.644, "b": 23.362, "c": 5.559, "beta": 108.34}, "sites": [["Bi", "4e", 0.0013, 0.2014, 0.1984], ["Bi", "4e", 0.3018, 0.5613, 0.4132], ["Bi", "4e", 0.3476, 0.6879, 0.905], ["Bi", "4e", 0.3478, 0.189, 0.8778], ["Bi", "4e", 0.3622, 0.0615, 0.4013], ["N", "4e", 0.0035, 0.0741, 0.6867], ["O", "4e", 0.0692, 0.6105, 0.9789], ["O", "4e", 0.0685, 0.5302, 0.7821], ["O", "4e", 0.145, 0.7453, 0.6602], ["O", "4e", 0.1496, 0.083, 0.8171], ["O", "4e", 0.1596, 0.234, 0.6006], ["O", "4e", 0.2525, 0.641, 0.529], ["O", "4e", 0.3986, 0.1455, 0.5705], ["O", "4e", 0.4579, 0.5291, 0.7729], ["O", "4e", 0.4805, 0.7427, 0.7164], ["O", "4e", 0.4877, 0.5968, 0.2937]], "relaxed_in": "r²SCAN", "starting_structure": "a measured one from the Crystallography Open Database"}, "values": {"band_gap_eV": 3.91, "gap_type": "indirect", "valence_top_at": "near k = (0.11, 0, 0.45)", "conduction_bottom_at": "zone-boundary point k = (0.5, 0, 0)", "least_direct_gap_eV": 3.98, "least_direct_gap_at": "zone-boundary point k = (0.5, 0, 0)", "band_gap_with_spin_orbit_eV": 3.76, "least_direct_gap_with_spin_orbit_eV": 3.83}, "ground_state": {"method": "r²SCAN", "program": "dft", "energy_above_hull_meV_per_atom": 0, "band_gap_eV": 3.06, "band_gap_with_spin_orbit_eV": 3.0, "magnetic_order": "none"}, "run_times": {"this_property": ["HSE06 single point with band energies, 2 runs (64 atoms, 6 k-points): 45 s (bands at 1 k-point) and 60 s (bands at 7 k-points) on 32 vCPUs (AMD EPYC).", "HSE06+SOC single point with band energies (64 atoms, 6 k-points, bands at 1 k-point): 4.8 min on 32 vCPUs (AMD EPYC).", "Together these used 3.5 vCPU-hours."]}}